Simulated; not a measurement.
{"formula": "ZrCo4Ge6", "space_group": "I-42m", "property": "relaxed structure and formation energy", "method": {"name": "r²SCAN", "program": "dft", "known_error": "On magnetic metals in our tests, it missed measured formation enthalpies by 0.08 eV per atom and volumes by 2% on average. Its competing phases and elements may have used any of our builds. Put on one zero, their energies agreed within 0.13 meV per atom in nine of ten, but about one magnetic run in fifty ended in another state."}, "notes": ["A learned potential took the relaxation's first steps, and DFT finished it. No distortion of lower symmetry was looked for, except any that an order of spins or orbitals brings, so the crystal may be unstable against one.", "The hull is built from a list of measured and predicted phases of these elements, in the same method. Most of those were relaxed by a learned potential and then loosely by DFT, which in a few left the potential's cell as it was.", "In our tests the cohesive energies of 22 transition metals missed by 0.4 eV per atom on average, and a compound carries its elements' errors in proportion.", "The states at the Fermi level are averaged over about 0.1 eV.", "A label such as Ge1 counts that element's sites, in the structure's order.", "The formation energy is relative to ω-Zr (lower in r²SCAN than its usual form), ferromagnetic fcc Co (lower in r²SCAN than its usual form) and diamond Ge.", "Our list of phases has no other structure of this formula, so none was compared.", "r²SCAN puts the magnetic metals Cr, Fe and Co too low in energy beside many of their compounds, so one that has been made can seem unstable, most of all where that element is among its competing phases. In our tests, the formation energies of CoSb, Co₂P, Zr₂Co, HfCo₂, FeGe, FeSi and Cr₃Si lay about 0.1 to 0.2 eV per atom above measured ones, but those of Pt's alloys with Cr or Fe (CrPt₃, FePt, FePt₃ and Fe₃Pt) lay about as far below."], "caution": "Some of these results are doubtful; see the notes after them.", "values": {"formation_energy_eV_per_atom": -0.183, "energy_above_hull_meV_per_atom": 66, "cohesive_energy_eV_per_atom": 4.54, "band_gap_eV": 0.0, "states_at_fermi_level_per_eV_per_atom": 0.44, "unenhanced_sommerfeld_coefficient_mJ_per_K2_per_mol_of_atoms": 1.04, "density_g_per_cm3": 7.85, "volume_Å3_per_atom": 14.68, "magnetic_order": "ferromagnetic", "kind_of_order_is_decided_in_this_method": false, "net_moment_μB_per_formula_unit": 1.21, "dimensions_of_bonding": 3, "is_polar": false, "nearest_neighbours_Å": {"Co–Ge": 2.27, "Zr–Co": 2.83}, "neighbours": {"Zr": "4 Co at 2.83 Å and 12 Ge (4 at 2.91, 4 at 3.08 and 4 at 3.39 Å)", "Co": "6 Ge at 2.27 to 2.41 Å, 2 Co at 2.63 Å and 1 Zr at 2.83 Å", "Ge1": "4 Co at 2.35 Å, 4 Ge at 2.88 Å and 2 Zr at 3.08 Å", "Ge2": "4 Co (1 at 2.27, 2 at 2.40 and 1 at 2.41 Å), 9 Ge (3 at 2.88, 4 at 3.34 and 2 at 3.41 Å) and 2 Zr at 2.91 and 3.39 Å"}, "lowest_mixture_of_other_formulas": [{"formula": "CoGe", "space_group": "Pnma", "share_of_atoms": 0.409, "formation_energy_eV_per_atom": -0.104, "structure_is_by_analogy": true}, {"formula": "Zr4Co7Ge6", "space_group": "Im-3m", "share_of_atoms": 0.386, "formation_energy_eV_per_atom": -0.535, "structure_is_from": "the Materials Project"}, {"formula": "Ge", "share_of_atoms": 0.204}], "energy_above_that_mixture_meV_per_atom": 66}, "structure": {"cell": {"a": 6.156, "c": 8.518}, "sites": [["Zr", "2a", 0, 0, 0], ["Co", "8i", 0.184, 0.184, 0.4216], ["Ge", "4c", 0, 0.5, 0], ["Ge", "8i", 0.1655, 0.1655, 0.7037]], "relaxed_in": "r²SCAN", "before_relaxation": {"source": "a calculated one from the Alexandria database", "space_group": "I-42m", "cell": {"a": 6.207, "c": 8.621}, "sites": [["Zr", "2a", 0, 0, 0], ["Co", "8i", 0.1838, 0.1838, 0.4234], ["Ge", "4c", 0, 0.5, 0], ["Ge", "8i", 0.1645, 0.1645, 0.7062]]}}, "notes_on_the_results": {"notes": ["The relaxed crystal is itself among the listed phases, one from Alexandria.", "The magnetic order is undecided, since the lowest states are too close to rank with confidence. DFT often gives a metal weak moments that the real one lacks, so this one's may not be real."]}, "run_times": {"relaxation_and_ground_state": ["The learned potential PET-OMat, first guess at the structure, which DFT may not use (11 atoms): 10 s on 4 vCPUs (Intel Xeon).", "r²SCAN single point, 7 runs: from 12 s (11 atoms, 192 k-points, light settings) to 2.1 min (22 atoms, 96 k-points, spin-polarised, light settings) on 4 vCPUs (AMD EPYC), summing to 5.3 min.", "r²SCAN single point, 4 runs (spin-polarised): from 18 s (11 atoms, 192 k-points, light settings) to 45 s (22 atoms, 96 k-points, light settings) on 16 vCPUs (AMD EPYC), summing to 2.0 min.", "r²SCAN relaxation (11 atoms, 6×6×6 k-mesh, spin-polarised, 6 steps): 18 s on 16 vCPUs (AMD EPYC).", "r²SCAN relaxation (11 atoms, 6×6×6 k-mesh, 6 steps): 29 s on 4 vCPUs (AMD EPYC).", "r²SCAN single point with band energies (11 atoms, 8×8×8 k-mesh, bands at 145 k-points, spin-polarised): 35 s on 16 vCPUs (AMD EPYC).", "Together these used 69 vCPU-minutes."]}}